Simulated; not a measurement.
{"formula": "SiO2", "space_group": "Cc", "property": "point defect", "of": {"defect": "Al on Si's site", "site": ["Si", "4a", 0, 0.1262, 0]}, "method": {"name": "DD-RSH-CAM supercell at one k-point, with the atoms held where r²SCAN left them after a search in PBEsol, and corrected for its size", "program": "VASP 6.6.1, with our DFT code for the band gap and the permittivities, and pydefect 0.10.1 for the correction", "known_error": "Four deep acceptors' levels were 0.4 to 1.2 eV deeper than measured."}, "notes": ["Charges from +1 to −1 were calculated, in a supercell of 48 atoms whose images lie 9.6 Å apart. There, at one mean-value k-point, away from Γ, VASP relaxed eleven defect structures with PBEsol, and then, with r²SCAN, the best at each charge that the defect held. A relaxation stops, often at its first step in the second functional, once it is predicted to gain under 4 meV more in the first or 8 meV in the second, and that gain is counted. One that runs out of steps may have up to 50 meV left. The size correction (after Kumagai and Oba) uses a static permittivity of 3.7 to 3.9 by axis. Of two sites it is on the one that is lowest at a charge of −1, by 0.04 eV in PBEsol. Its other charges were started only there, and on another site its levels may differ.", "Only the nearest neighbours are listed, so longer bonds may be left out.", "In our tests on nine oxides of Zn, Cd or main-group metals, DD-RSH-CAM's gap was always wider than the measured one, by 0.7 eV on average. So this gap may be too wide, and levels may lie nearer one edge or both than is given.", "The remaining notes are on the crystal's structure and ground state.", "The gap in r²SCAN is typically 20 to 30% too narrow, by our tests."], "caution": "Some of these results are doubtful; see the notes after them.", "structure": {"cell": {"a": 5.053, "b": 8.613, "c": 8.282, "beta": 91.94}, "sites": [["Si", "4a", 0, 0.1262, 0], ["Si", "4a", 0.0026, 0.2096, 0.6257], ["O", "4a", 0.2995, 0.1562, 0.0661], ["O", "4a", 0.301, 0.2705, 0.6041], ["O", "4a", 0.4402, 0.4433, 0.0183], ["O", "4a", 0.4624, 0.328, 0.313]], "relaxed_in": "r²SCAN", "starting_structure": "a calculated one from the Materials Project"}, "values": {"host_band_gap_eV": 11.05, "stable_charges": [0, -1], "further_charges_may_be_stable": true, "transition_levels": [{"charges": "0/-1", "above_valence_band_eV": 4.02, "below_conduction_band_eV": 7.04}]}, "ground_state": {"method": "r²SCAN", "program": "our DFT code", "energy_above_hull_meV_per_atom": 8, "magnetic_order": "none"}, "notes_on_the_results": {"notes": ["VASP then ran DD-RSH-CAM on three of the defect's structures and on the perfect cell, with the atoms held. Those are the states that were stable in r²SCAN or might become so, and the hybrid hasn't tested any other charge. The valence-band top is the perfect cell's highest level, moved by r²SCAN's step from its k-point to the true top, and the gap of 11.1 eV is DD-RSH-CAM's by our DFT code. DD-RSH-CAM's share of exact exchange falls from 100% at short range to 47% at long range, which is the inverse of the crystal's electronic permittivity, and is half way between at 0.4 Å.", "As the Fermi level rises through the gap, the defect's charge goes from 0 to −1. (0/−1) lies 4.02 eV above the valence-band top and 7.04 eV below the conduction-band bottom. No positive state was found to be stable in the gap (but no starting structure put a second hole into the first one's distortion).", "Counting from the valence-band top, the study from r²SCAN's energies, in HSE06's gap of 7.5 eV, has (0/−1) at 2.78 eV. That puts (0/−1) 4.72 eV below HSE06's conduction-band bottom. That study's energy at a charge of 0 isn't plain r²SCAN's, whose self-interaction tends to spread a carrier. The trapped hole's energy is taken from its orbital, as calculated in the same structure without that carrier.", "At a charge of −1, it has 4 O at 1.73 Å, where Si had 4 O at 1.61 Å. At a charge of 0, with one unpaired electron and 88% of the atoms' spin on one O, it has 4 O at 1.70 to 1.85 Å, where Si had 4 O at 1.61 Å.", "At a charge of 0, DD-RSH-CAM leaves a force of 1.3 eV/Å, net of any in the perfect cell, on an atom, so that state might gain up to some tenths of an eV by relaxing. With self-interaction taken out, the study in r²SCAN traps a hole 2.78 eV from the valence-band top, at a charge of 0. Methods can differ by half an eV or more on such a carrier, even on one structure.", "At a charge of +1 at least one starting structure didn't settle, or rearranged the whole cell, and is left out.", "The remaining notes are on the crystal's structure and ground state.", "The crystal lies 8 meV per atom above another structure of this formula, a measured one (COD 9005017) in space group P3_221."]}, "run_times": {"this_property": ["Our DFT code, r²SCAN DFPT permittivity and Born charges with their ground state (12 atoms, 48 k-points, further k-points of its own for the field's response): 12 s on 16 vCPUs (AMD EPYC).", "Our DFT code, RPA@r²SCAN dielectric matrix at one q-point with its ground state (12 atoms, 3 k-points, 751 empty bands, 150 eV screening cutoff): 13 s on 16 vCPUs (AMD EPYC).", "Our DFT code, DD-RSH-CAM single point (12 atoms, 30 k-points): 33 s on 16 vCPUs (AMD EPYC).", "Our DFT code, DD-RSH-CAM's screened stand-in single point with band energies (12 atoms, 30 k-points, bands at 1 k-point): 47 s on 16 vCPUs (AMD EPYC).", "Our DFT code, r²SCAN single point (12 atoms, 48 k-points): 7 s on 4 vCPUs (AMD EPYC).", "Our DFT code, HSE06 single point with band energies (12 atoms, 30 k-points, bands at 1 k-point): 33 s on 16 vCPUs (AMD EPYC).", "Our DFT code, r²SCAN single point with band energies (12 atoms, 108 k-points, bands at 4 k-points): 13 s on 4 vCPUs (AMD EPYC).", "Our DFT code, r²SCAN DFPT Γ-point phonons, permittivity and Born charges with their ground state (12 atoms, 48 k-points, further k-points of its own for the field's response): 19 s on 16 vCPUs (AMD EPYC).", "pydefect, finite-size charge corrections, 20 runs: 2 to 3 s each on 4 vCPUs, summing to 44 s.", "Its runs, timed or not, include those on the perfect crystal, and the semilocal search for the defect's structures."]}}